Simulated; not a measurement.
{"material": "amorphous Al₈₀Hf₂₀ oxynitride with 8% N", "family": "amorphous high-κ oxides", "design": {"base": "Al", "second": "Hf", "second_percent": 20, "third": null, "third_percent": 0, "fourth": null, "fourth_percent": 0, "nitrogen": 8}, "nominal_atomic_percent": {"Al": 31.52, "Hf": 7.88, "N": 4.85, "O": 55.76}, "method": "One cell of this glass, which learned potentials quenched from the melt and DFT then relaxed. One cell's values scatter about the glass's. Springs kept the hot anions from pairing. So fast a quench leaves more disorder than a real glass has, and the composition may really crystallise or unmix. VASP then calculated the cells in r²SCAN+rVV10 at one k-point, without spin. A cell counts as relaxed if no force is over 0.15 eV/Å. A learned potential proposes how the ions follow a strain or a field, and directions in which it slides are pinned. That can leave one cell's modulus a fifth too high. The moduli are Voigt's averages, an upper bound. Neighbours are counted within 1.32 times the cation's usual distance to its three nearest anions, and their means are over the cations. The mean bond length averages each kind of bond's median. The formation energy is from the elements' crystals and molecules, whose runs had their own cutoff and k-meshes, with no correction. The electrons' responses are plain r²SCAN's. The spectrum is of independent electrons on a finer mesh, with the empty bands raised by HSE06's shift. Tauc's line is fitted where α is 30,000 to 200,000 per cm, and no gap is given where it ends well below the cells' lowest transitions. The index is at 633 nm, from ε∞ in a finite field, with that spectrum's dispersion.", "check_against_measurements": {"summary": "Against measurements on dense films and bulk glasses of oxides and oxynitrides, this method's mean error, and its root-mean-square error in a change, were: density 1% low and 5% (45 cases); Young's modulus 18% low and 21% (29 cases); index 1% high and 3% (34 cases); dielectric constant κ 3% low and 37% (76 cases); Tauc gap 13% low and 23% (31 cases, and 1 with no value). Over amorphous materials of all sorts, they were 1% high and 2% for 50 bond lengths, and 1% high and 13% for 53 coordination numbers. No formation energy or thermal conductivity was compared.", "properties": {"density": {"bar": "met", "least_change_taken_as_resolved": "12%"}, "Young's modulus": {"bar": "missed, with an error in a change of 21% (23% among films), against a bar of 11% and 64% for predicting no change", "least_change_taken_as_resolved": "26%"}, "refractive index": {"bar": "missed, with an error in a change of 4.1% among films, against a bar of 3.5% and 19% for predicting no change", "least_change_taken_as_resolved": "7%"}, "dielectric constant κ": {"bar": "missed, with an error in a change of 37% (45% among films), against a bar of 15% and 90% for predicting no change", "least_change_taken_as_resolved": "57%"}, "Tauc gap": {"bar": "missed, with an error in a change of 23%, against a bar of 9% and 39% for predicting no change", "least_change_taken_as_resolved": "26%"}, "mean bond length": {"bar": "missed, with an error in a change of 2.7% among films, against a bar of 2% and 22% for predicting no change", "least_change_taken_as_resolved": "4%"}, "mean coordination number": {"bar": "missed, with an error in a change of 13% (15% among films), against a bar of 10% and 69% for predicting no change", "least_change_taken_as_resolved": "17%"}}}, "atoms_in_the_cell": {"Al": 33, "Hf": 8, "N": 5, "O": 58}, "density_g_per_cm3": 4.822, "youngs_modulus_gpa": 157.213, "mean_coordination": 4.854, "mean_bond_length_angstrom": 1.888, "formation_energy_ev_per_atom": -3.151, "static_dielectric_constant": 10.964, "refractive_index": 1.827, "tauc_gap_ev": 5.557, "bulk_modulus_gpa": 104.862, "shear_modulus_gpa": 62.879, "electronic_dielectric_constant": 3.268, "hse06_gap_between_levels_at_gamma_ev": 4.819, "failures": [], "structure_from_the_learned_potential": {"cubic_cell_side_angstrom": 10.471, "positions_angstrom": {"Al": [[1.468, 3.022, 5.718], [7.28, 0.416, 9.103], [9.312, 0.294, 2.032], [6.006, 0.039, 1.996], [3.76, 6.345, 3.542], [0.17, 2.29, 8.324], [2.98, 8.5, 5.37], [6.861, 5.357, 8.998], [2.74, 3.747, 1.769], [9.98, 9.885, 7.854], [9.304, 1.08, 5.701], [8.302, 3.09, 3.468], [5.272, 2.466, 2.555], [3.884, 2.777, 7.183], [8.012, 8.411, 6.235], [8.283, 3.054, 10.122], [3.627, 8.171, 1.704], [5.355, 8.599, 10.042], [0.695, 4.912, 3.277], [2.345, 0.272, 6.894], [8.77, 7.959, 9.354], [3.922, 4.933, 9.595], [0.069, 2.502, 1.166], [4.678, 3.93, 4.929], [5.391, 7.114, 6.886], [7.811, 8.233, 1.412], [0.499, 7.435, 1.37], [8.69, 5.631, 0.898], [2.014, 0.267, 1.337], [1.054, 0.471, 4.073], [8.83, 6.285, 3.613], [3.851, 0.975, 4.312], [9.164, 6.065, 6.757]], "Hf": [[5.96, 5.221, 1.879], [4.119, 1.487, 10.018], [10.443, 8.47, 4.739], [2.142, 8.616, 9.388], [7.408, 2.971, 6.812], [5.193, 9.985, 7.261], [2.041, 5.749, 6.574], [0.883, 5.171, 9.603]], "N": [[10.194, 3.2, 9.919], [10.173, 9.957, 3.393], [9.296, 9.753, 6.136], [8.879, 7.135, 5.193], [7.696, 6.58, 2.203]], "O": [[6.017, 5.652, 7.502], [0.24, 5.773, 7.641], [1.28, 6.992, 10.288], [5.534, 5.462, 10.202], [8.091, 2.107, 4.95], [9.297, 4.581, 3.495], [5.515, 1.476, 1.054], [0.195, 8.521, 8.69], [2.763, 1.997, 0.969], [3.859, 6.981, 5.988], [2.464, 5.276, 2.945], [6.616, 3.489, 3.122], [2.51, 4.537, 0.161], [7.323, 3.628, 8.755], [1.025, 4.598, 5.064], [2.759, 1.732, 5.773], [3.295, 8.056, 3.609], [7.703, 4.19, 0.884], [3.344, 4.186, 6.117], [9.455, 8.169, 0.71], [1.374, 3.269, 7.494], [8.351, 7.401, 7.661], [6.282, 8.525, 6.068], [3.977, 2.751, 3.805], [2.766, 5.735, 8.463], [1.579, 9.847, 5.406], [6.712, 0.85, 7.443], [8.385, 4.569, 6.391], [8.448, 6.069, 9.669], [9.191, 1.916, 7.333], [7.042, 8.166, 10.316], [7.687, 9.924, 1.987], [4.197, 3.275, 8.902], [1.867, 8.803, 1.434], [5.277, 8.227, 8.262], [0.094, 6.91, 3.128], [3.767, 7.845, 10.319], [9.09, 2.079, 2.246], [4.08, 10.063, 5.515], [5.435, 0.817, 3.444], [2.76, 10.413, 10.158], [5.557, 10.371, 9.464], [4.536, 3.813, 1.595], [0.32, 0.733, 1.03], [2.522, 0.532, 3.121], [0.857, 0.633, 7.933], [3.791, 1.07, 7.859], [5.444, 2.926, 6.19], [0.331, 1.803, 5.008], [7.958, 1.396, 10.305], [1.052, 3.363, 2.347], [5.057, 9.205, 1.412], [1.487, 7.391, 5.582], [5.121, 5.36, 4.062], [4.56, 6.648, 1.978], [10.414, 5.517, 1.078], [2.867, 9.123, 7.541], [8.53, 9.722, 8.857]]}}, "structure_relaxed_by_dft": {"cubic_cell_side_angstrom": 10.453, "positions_angstrom": {"Al": [[1.46, 3.021, 5.701], [7.261, 0.414, 9.091], [9.294, 0.288, 2.014], [5.993, 0.037, 1.998], [3.76, 6.34, 3.558], [0.167, 2.29, 8.311], [2.97, 8.491, 5.365], [6.859, 5.351, 8.985], [2.741, 3.75, 1.764], [9.964, 9.872, 7.848], [9.284, 1.08, 5.69], [8.293, 3.081, 3.465], [5.263, 2.461, 2.545], [3.869, 2.777, 7.173], [7.992, 8.402, 6.228], [8.266, 3.043, 10.121], [3.621, 8.147, 1.703], [5.347, 8.575, 10.02], [0.695, 4.908, 3.26], [2.342, 0.275, 6.881], [8.768, 7.947, 9.342], [3.917, 4.949, 9.583], [0.091, 2.49, 1.163], [4.668, 3.925, 4.919], [5.381, 7.087, 6.865], [7.791, 8.218, 1.412], [0.501, 7.427, 1.379], [8.686, 5.616, 0.906], [2.018, 0.261, 1.317], [1.052, 0.475, 4.056], [8.81, 6.264, 3.621], [3.841, 0.981, 4.302], [9.139, 6.059, 6.748]], "Hf": [[5.956, 5.212, 1.88], [4.109, 1.492, 9.992], [10.427, 8.462, 4.732], [2.151, 8.571, 9.365], [7.385, 2.97, 6.803], [5.182, 9.958, 7.239], [2.031, 5.739, 6.564], [0.868, 5.156, 9.591]], "N": [[10.177, 3.197, 9.906], [10.167, 9.932, 3.372], [9.273, 9.741, 6.132], [8.855, 7.129, 5.188], [7.686, 6.569, 2.208]], "O": [[6.005, 5.628, 7.49], [0.227, 5.758, 7.633], [1.264, 6.974, 10.28], [5.534, 5.462, 10.187], [8.07, 2.102, 4.944], [9.285, 4.567, 3.49], [5.497, 1.467, 1.05], [0.196, 8.504, 8.677], [2.741, 1.999, 0.944], [3.853, 6.959, 5.954], [2.467, 5.275, 2.938], [6.608, 3.478, 3.116], [2.505, 4.545, 0.161], [7.317, 3.621, 8.748], [1.019, 4.599, 5.051], [2.755, 1.735, 5.761], [3.276, 8.049, 3.599], [7.684, 4.187, 0.884], [3.335, 4.184, 6.105], [9.437, 8.151, 0.713], [1.377, 3.266, 7.48], [8.324, 7.393, 7.655], [6.262, 8.503, 6.048], [3.963, 2.754, 3.786], [2.762, 5.758, 8.45], [1.577, 9.842, 5.395], [6.693, 0.861, 7.436], [8.361, 4.568, 6.365], [8.459, 6.047, 9.654], [9.173, 1.92, 7.323], [7.033, 8.139, 10.292], [7.67, 9.903, 1.992], [4.182, 3.286, 8.888], [1.87, 8.784, 1.415], [5.257, 8.203, 8.243], [0.096, 6.895, 3.134], [3.766, 7.804, 10.302], [9.086, 2.074, 2.242], [4.071, 10.052, 5.497], [5.427, 0.819, 3.445], [2.778, 10.377, 10.13], [5.541, 10.342, 9.442], [4.531, 3.803, 1.579], [0.321, 0.721, 1.014], [2.52, 0.529, 3.104], [0.859, 0.635, 7.919], [3.778, 1.074, 7.848], [5.426, 2.915, 6.176], [0.329, 1.801, 4.997], [7.94, 1.386, 10.301], [1.063, 3.348, 2.352], [5.044, 9.19, 1.404], [1.478, 7.391, 5.592], [5.13, 5.352, 4.059], [4.554, 6.635, 1.986], [10.407, 5.495, 1.104], [2.876, 9.104, 7.51], [8.515, 9.709, 8.843]]}}, "run_times": ["melt and quench on the learned potential PET-MAD-S 1.6 (with VASP's single points, to correct its pressure), 6 runs (99 to 104 atoms): 5,919 to 6,550 s each on 4 vCPUs (AMD EPYC).", "r²SCAN+rVV10 relaxation in VASP, 6 runs (99 to 104 atoms): 188 to 451 s each on 16 vCPUs (AMD EPYC, Intel Xeon).", "r²SCAN response to a field in VASP, 4 runs (99 to 104 atoms): 1,017 to 1,227 s each on 16 vCPUs (AMD EPYC).", "r²SCAN+rVV10 force constants in VASP, 4 runs (99 to 104 atoms): 610 to 734 s each on 16 vCPUs (AMD EPYC, Intel Xeon).", "r²SCAN+rVV10 elastic constants in VASP, 6 runs (99 to 104 atoms): 638 to 1,518 s each on 16 vCPUs (AMD EPYC, Intel Xeon).", "HSE06 levels in VASP, 4 runs (99 to 104 atoms): 127 to 190 s each on 16 vCPUs (AMD EPYC, Intel Xeon).", "r²SCAN optical spectrum in VASP, 4 runs (99 to 104 atoms): 456 to 903 s each on 16 vCPUs (AMD EPYC, Intel Xeon)."]}